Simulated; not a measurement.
{"formula": "In4As3P", "space_group": "Pmm2", "property": "point defect", "of": {"defect": "O on P's site"}, "method": {"name": "DD-RSH-CAM supercell at one k-point, with the atoms held where r²SCAN+rVV10 left them after a search in PBEsol, and corrected for its size", "program": "VASP 6.6.1, with our DFT code for the band gap and the permittivities, and pydefect 0.10.1 for the correction", "known_error": "Seventeen donors' levels were 0.19 eV from measured ones on average, but the six deeper than 0.1 eV were 0.4 off and the worst 1.7."}, "notes": ["Those differ slightly, which adds to the error of any difference between the runs, and can by itself fail a check.", "A shallow level's depth isn't the hybrid's own, since the model takes its mass and permittivity from the study in r²SCAN."], "caution": "Some of these results are doubtful; see the notes after them.", "values": {"host_band_gap_eV": 0.7, "stable_charges": [1, 0], "transition_levels": [{"charges": "+1/0", "above_valence_band_eV": 0.7, "below_conduction_band_eV": 0.0, "kind": "shallow donor"}]}, "structure": {"cell": {"a": 4.264, "b": 8.531, "c": 6.032}, "sites": [["In", "1a", 0, 0, 0], ["In", "1b", 0, 0.5, 0.0151], ["In", "2h", 0.5, 0.2559, 0.4998], ["As", "1c", 0.5, 0, 0.2544], ["As", "2g", 0, 0.2536, 0.7538], ["P", "1d", 0.5, 0.5, 0.2532]], "relaxed_in": "r²SCAN+rVV10", "starting_structure": "a calculated one from the Materials Project"}, "ground_state": {"method": "r²SCAN+rVV10", "program": "our DFT code", "energy_above_hull_meV_per_atom": 2, "magnetic_order": "none"}, "notes_on_the_results": {"notes": ["Charges from +1 to −3 were calculated, in a supercell of 48 atoms whose images lie 10.4 Å apart. There, at one mean-value k-point, away from Γ, VASP relaxed 18 defect structures with PBEsol, and then, with r²SCAN+rVV10, the best at each charge that the defect held. A relaxation stops, often at its first step in the second functional, once it is predicted to gain under 4 meV more in the first or 8 meV in the second, and that gain is counted. One that runs out of steps may have up to 50 meV left. The size correction (after Kumagai and Oba) uses a static permittivity of 13.7 to 14.4 by axis, from our DFT code's perturbation theory with r²SCAN. That functional gives this crystal a direct gap of only 0.36 eV, so the permittivity is a rough one, from a coarse k-mesh that avoids the points of high symmetry.", "VASP then ran DD-RSH-CAM on three of the defect's structures and on the perfect cell, with the atoms held. Those are the states that were stable in r²SCAN or might become so, and the hybrid hasn't tested any other charge. The valence-band top is the perfect cell's highest level, moved by r²SCAN's step from its k-point to the true top, and the gap of 0.7 eV is DD-RSH-CAM's by our DFT code. DD-RSH-CAM's share of exact exchange falls from 100% at short range to 8% at long range, which is the inverse of the crystal's electronic permittivity, and is half way between at 0.4 Å.", "As the Fermi level rises through the gap, the defect's charge goes from +1 to 0. (+1/0) is shallow: no deeper state of its electron was found, and a hydrogen-like model with a calculated band mass of 0.057 free-electron masses binds it by under 0.01 eV. No negative state was found to be stable in the gap (though the crossing (+1/−1) lies only 0.31 eV inside the conduction band).", "Counting from the valence-band top, the study from r²SCAN+rVV10's energies, in HSE06's gap of 0.6 eV, has (+1/0) shallow, under 0.01 eV from the conduction-band bottom by a hydrogen-like model.", "At a charge of +1, it has 4 In at 2.33 Å, where P had 4 In at 2.56 Å.", "With so narrow a gap in r²SCAN the bands are far from parabolic, so the band mass is rough, and so is a shallow level's depth. Only the nearest neighbours are listed, so longer bonds may be left out.", "The remaining notes are on the crystal's structure and ground state.", "In r²SCAN+rVV10, a gap as narrow as this crystal's is often half the real one, or less."]}, "run_times": {"this_property": ["Our DFT code, r²SCAN DFPT permittivity and Born charges with their ground state (8 atoms, 180 k-points, further k-points of its own for the field's response): 1.7 min on 16 vCPUs (Intel Xeon).", "Our DFT code, RPA@r²SCAN dielectric matrix at one q-point with its ground state (8 atoms, 4 k-points, 915 empty bands, 150 eV screening cutoff): 20 s on 16 vCPUs (AMD EPYC).", "Our DFT code, DD-RSH-CAM single point (8 atoms, 108 k-points): 68 s on 16 vCPUs (AMD EPYC).", "Our DFT code, DD-RSH-CAM's screened stand-in single point with band energies (8 atoms, 108 k-points, bands at 3 k-points): 2.6 min on 16 vCPUs (AMD EPYC).", "Our DFT code, r²SCAN single point, 2 runs (8 atoms): 10 s (54 k-points) and 20 s (180 k-points) on 4 vCPUs (AMD EPYC).", "Our DFT code, r²SCAN single point with band energies (8 atoms, 108 k-points, bands at 135 k-points): 10 s on 16 vCPUs (AMD EPYC).", "Our DFT code, r²SCAN single point with band energies, 3 runs (8 atoms, 108 k-points): from 10 s (bands at 4 k-points) to 14 s (bands at 17 k-points) on 4 vCPUs (AMD EPYC), summing to 35 s.", "Our DFT code, HSE06 single point with band energies (8 atoms, 108 k-points, bands at 3 k-points): 2.3 min on 16 vCPUs (AMD EPYC).", "Our DFT code, r²SCAN DFPT permittivity and Born charges with their ground state (8 atoms, 54 k-points): 87 s on 16 vCPUs (AMD EPYC).", "Our DFT code, r²SCAN DFPT Γ-point phonons with their ground state (8 atoms, 54 k-points): 7.7 min on 16 vCPUs (AMD EPYC).", "pydefect, finite-size charge corrections, 21 runs: 2 to 3 s each on 4 vCPUs (AMD EPYC), summing to 47 s.", "Its runs, timed or not, include those on the perfect crystal, and the semilocal search for the defect's structures."]}}